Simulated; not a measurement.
{"formula": "SiO2", "space_group": "Cm", "property": "orbital make-up of the electronic states", "method": {"name": "r²SCAN, with Löwdin's projections of the states", "program": "our DFT code", "known_error": "In our tests on 61 crystals, our DFT code and VASP agreed within 0.05 eV on a centre and 1 point on a share nine times in ten, but another choice of orbitals often changes a share by 10 to 60% of itself, and typically moves a centre by 0.1 eV, or by 0.3 for an early metal's d and 0.7 for a metal's p."}, "notes": ["Our DFT code projects the states on free atoms' orbitals, made orthogonal by Löwdin's method, and our own script averages over energy, so counts and shares are approximate.", "A shell's centre is the mean energy of the middle 80% of its filled states, over all its element's atoms, and its marks are the means around their 10% and 90% points. Its count includes its share of the bonds, so a formally empty shell has one too.", "What a shell has below the lowest energy that is counted, as in the 2s bands of N, O and F, is left out, so its count can be short.", "Energies are from the valence-band top, and states are counted down to −12 eV. A shell may have gaps between its marks, so its centre is a mean and needn't be a level. Weight in a distant band can pull a mark far out, and the centre too.", "The shares of the highest filled and the lowest empty state are means over any states that are degenerate with them. Those within 0.3 eV can differ, since a flatter band nearby can outweigh that state.", "The remaining notes are on the crystal's structure and ground state.", "A real form can lie above another if it is made at high pressure or temperature. DFT can also misrank two forms, as r²SCAN puts rutile above anatase, and hcp Co above bcc.", "The gap in r²SCAN is typically 20 to 30% too narrow, by our tests."], "caution": "Some of these results are doubtful; see the notes after them.", "values": {"filled_shells": {"Si 3p": {"electrons_per_atom": 0.9, "centre_eV": -4.58, "lower_mark_eV": -6.9, "upper_mark_eV": -1.7}, "O 2p": {"electrons_per_atom": 5.2, "centre_eV": -2.71, "lower_mark_eV": -6.8, "upper_mark_eV": -0.4}}, "shares_within_0.3_eV_of_the_valence_band_top_percent": {"O 2p": 98, "the rest": 1}, "shares_within_0.3_eV_of_the_conduction_band_bottom_percent": {"Si 3p": 8, "O 2p": 6, "the rest": 86}, "shares_of_the_highest_filled_state_percent": {"O 2p": 99, "the rest": 1}, "shares_of_the_lowest_empty_state_percent": {"O 2p": 4, "Si 3p": 1, "the rest": 94}}, "structure": {"cell": {"a": 10.437, "b": 15.082, "c": 8.926, "beta": 105.6}, "sites": [["Si", "4b", 0, 0.1022, 0], ["Si", "4b", 0.0474, 0.2563, 0.7947], ["Si", "4b", 0.0985, 0.102, 0.3596], ["Si", "4b", 0.2077, 0.3975, 0.0193], ["Si", "4b", 0.2513, 0.2448, 0.5845], ["Si", "4b", 0.3054, 0.398, 0.3781], ["O", "2a", 0.0327, 0, 0.9714], ["O", "2a", 0.1469, 0, 0.3822], ["O", "2a", 0.6618, 0, -0.0016], ["O", "2a", 0.7705, 0, 0.4044], ["O", "4b", 0.0576, 0.1632, 0.8862], ["O", "4b", 0.069, 0.1291, 0.1785], ["O", "4b", 0.091, 0.3364, 0.9174], ["O", "4b", 0.1439, 0.2516, 0.6827], ["O", "4b", 0.2134, 0.1645, 0.4612], ["O", "4b", 0.237, 0.3696, 0.2001], ["O", "4b", 0.2494, 0.3373, 0.4934], ["O", "4b", 0.3407, 0.3839, 0.9617], ["O", "4b", 0.3968, 0.2254, 0.6964], ["O", "4b", 0.4649, 0.3856, 0.4165]], "relaxed_in": "r²SCAN", "starting_structure": "a measured one from the Crystallography Open Database"}, "ground_state": {"method": "r²SCAN", "program": "our DFT code", "energy_above_hull_meV_per_atom": 21, "magnetic_order": "none"}, "notes_on_the_results": {"notes": ["The rest of the states lies in shells that aren't named, such as most elements' outer s, or in no orbital, as between the atoms. At the conduction-band bottom it is so large that the named shells are a poor description.", "The remaining notes are on the crystal's structure and ground state.", "The crystal's relaxation moved far from the starting structure.", "The crystal lies 21 meV per atom above another structure of this formula, a measured one (COD 9005017) in space group P3_221."]}, "run_times": {"this_property": ["Our DFT code, r²SCAN single point with density of states (36 atoms, 3×3×3 k-mesh, 7×7×7 k-mesh for the density of states): 2.6 min on 16 vCPUs (AMD EPYC)."]}}